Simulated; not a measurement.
{"formula": "Mg2In", "space_group": "P-1", "property": "relaxed structure and formation energy", "method": {"name": "r²SCAN", "program": "dft", "known_error": "On alloys and other crystals with few anions or none in our tests, it missed measured formation enthalpies by 0.05 eV per atom and volumes by 1.5% on average. Its competing phases and elements may have used any of our builds. Put on one zero, their energies agreed within 0.13 meV per atom in nine of ten, but about one magnetic run in fifty ended in another state."}, "notes": ["A learned potential took the relaxation's first steps, and DFT finished it. No distortion of lower symmetry was looked for, except any that an order of spins or orbitals brings, so the crystal may be unstable against one.", "The hull is built from a list of measured and predicted phases of these elements, in the same method. Most of those were relaxed by a learned potential and then loosely by DFT, which in a few left the potential's cell as it was.", "The states at the Fermi level are averaged over about 0.1 eV.", "A label such as Mg1 counts that element's sites, in the structure's order.", "The crystal's structure is within 0.1 Å of space group C2/m.", "The formation energy is relative to hcp Mg and tetragonal In."], "values": {"formation_energy_eV_per_atom": -0.11, "energy_above_hull_meV_per_atom": 20, "cohesive_energy_eV_per_atom": 2.05, "band_gap_eV": 0.0, "states_at_fermi_level_per_eV_per_atom": 0.38, "unenhanced_sommerfeld_coefficient_mJ_per_K2_per_mol_of_atoms": 0.89, "density_g_per_cm3": 4.03, "volume_Å3_per_atom": 22.47, "magnetic_order": "none", "dimensions_of_bonding": 3, "is_polar": false, "nearest_neighbours_Å": {"Mg–In": 3.08}, "neighbours": {"Mg1": "4 In (2 at 3.11 and 2 at 3.13 Å) and 8 Mg at 3.15 to 3.20 Å [cuboctahedron]", "Mg2": "6 In (2 at 3.16, 2 at 3.17 and 2 at 3.23 Å) and 6 Mg (4 at 3.17 and 2 at 3.18 Å) [cuboctahedron]", "Mg3": "5 In at 3.08 to 3.20 Å and 7 Mg at 3.15 to 3.23 Å [cuboctahedron]", "In": "10 Mg at 3.08 to 3.23 Å and 2 In at 3.33 Å [cuboctahedron]"}, "lowest_mixture_of_other_formulas": [{"formula": "Mg5In2", "space_group": "Ibam", "share_of_atoms": 0.778, "formation_energy_eV_per_atom": -0.119, "structure_is_from": "the Materials Project"}, {"formula": "MgIn", "space_group": "P4/mmm", "share_of_atoms": 0.222, "formation_energy_eV_per_atom": -0.136, "structure_is_from": "the Materials Project"}], "energy_above_that_mixture_meV_per_atom": 13}, "measured": ["Measured on Mg2In (P-62m): band gap 0 eV (a metal, no gap)."], "structure": {"cell": {"a": 4.478, "b": 5.446, "c": 6.335, "alpha": 105.37, "beta": 90.35, "gamma": 114.11}, "sites": [["Mg", "1a", 0, 0, 0], ["Mg", "1b", 0, 0, 0.5], ["Mg", "2i", 0.3302, 0.6613, 0.1746], ["In", "2i", 0.3399, 0.678, 0.6828]], "relaxed_in": "r²SCAN", "before_relaxation": {"source": "a calculated one from the Alexandria database", "space_group": "P-1", "cell": {"a": 4.563, "b": 5.435, "c": 6.32, "alpha": 104.84, "beta": 90.06, "gamma": 113.1}, "sites": [["Mg", "1a", 0, 0, 0], ["Mg", "1b", 0, 0, 0.5], ["Mg", "2i", 0.3279, 0.6613, 0.1755], ["In", "2i", 0.3452, 0.68, 0.6841]]}}, "notes_on_the_results": {"notes": ["The crystal lies 20 meV per atom above another structure of this formula, one from the Materials Project in space group P-62m. That structure has a formation energy of −0.130 eV per atom and 22.6 Å³ per atom, and is listed with 9 atoms in its primitive cell. On its own mesh of k-points, that structure's gap is zero in r²SCAN.", "No moments survive from a start with parallel spins."]}, "run_times": {"relaxation_and_ground_state": ["The learned potential PET-MAD, first guess at the structure, which DFT may not use (6 atoms): 15 s on 4 vCPUs (AMD EPYC).", "r²SCAN single point, 2 runs (6 atoms): 15 s (280 k-points, light settings) and 17 s (80 k-points, spin-polarised) on 4 vCPUs (Intel Xeon).", "r²SCAN single point (6 atoms, 280 k-points, spin-polarised, light settings): 8 s on 16 vCPUs (AMD EPYC).", "r²SCAN relaxation, 2 runs (6 atoms): 13 s (280 k-points, 8 steps) and 16 s (693 k-points, 7 steps) on 16 vCPUs (AMD EPYC).", "r²SCAN single point with band energies (6 atoms, 336 k-points, bands at 859 k-points): 10 s on 16 vCPUs (Intel Xeon).", "Together these used 16 vCPU-minutes."]}}